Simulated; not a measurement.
{"material": "amorphous Hf₆₂Si₃₈ oxynitride with 11% N", "nominal_atomic_percent": {"Hf": 21.41, "N": 7.2, "O": 58.27, "Si": 13.12}, "how_its_cells_were_made": "The learned potential PET-MAD-S 1.6 cooled 6 melts of about 101 atoms (starting temperature 4200 to 4500 K) at 92 to 99 K/ps, with its pressure corrected to DFT's, to 45% of their starting temperature, and then to 300 K in a few ps. VASP, in r²SCAN+rVV10 without spin, then relaxed each glass's atoms and volume at 0 K. Springs kept the hot anions from pairing. So fast a quench leaves more disorder than a real glass has, and the composition may really crystallise or unmix.", "cell": "Number 4 of 6. One cell's values scatter about the glass's.", "atoms_in_the_cell": {"Hf": 22, "N": 8, "O": 60, "Si": 14}, "structure": {"method": "A learned potential's quench, last relaxed in r²SCAN+rVV10 by our DFT code.", "cubic_cell_side_angstrom": 10.981, "positions_angstrom": {"Hf": [[2.25, 8.11, 5.7], [2.55, 4.65, 4.49], [6.31, 9.4, 1.43], [2.76, 9.47, 8.72], [7.67, 6.93, 3.34], [4.75, 1.26, 10.02], [1.74, 1.68, 9.63], [10.51, 9.38, 8.01], [4.12, 6.87, 2.05], [3.37, 10.64, 1.69], [9.87, 0.34, 10.32], [6.58, 1.77, 1.55], [4.91, 3.19, 6.9], [8.89, 3.86, 2.77], [7.24, 9.13, 5.91], [2.73, 0.81, 6.3], [6.48, 6.0, 7.03], [10.15, 8.61, 4.5], [10.44, 5.63, 5.71], [4.93, 4.65, 10.18], [0.13, 6.17, 2.11], [7.77, 1.04, 8.14]], "N": [[6.65, 3.88, 5.98], [5.43, 0.23, 0.7], [6.18, 2.22, 3.57], [4.96, 10.61, 3.44], [4.62, 5.12, 7.56], [8.89, 6.66, 9.97], [8.64, 5.22, 7.4], [6.77, 8.78, 10.39]], "O": [[0.06, 7.48, 8.55], [4.51, 3.96, 4.79], [1.9, 5.15, 7.87], [10.53, 4.14, 1.34], [6.37, 7.81, 7.86], [2.97, 0.75, 0.01], [6.91, 6.85, 5.35], [0.4, 7.39, 5.82], [5.37, 8.78, 5.54], [10.25, 10.68, 3.71], [10.75, 7.91, 2.79], [0.78, 4.07, 5.87], [8.66, 2.45, 7.12], [9.6, 0.19, 8.2], [2.07, 0.52, 3.05], [10.96, 2.34, 10.5], [6.94, 4.82, 3.41], [8.1, 8.88, 4.07], [1.09, 9.44, 4.55], [9.51, 2.01, 3.18], [2.28, 8.38, 10.18], [3.32, 10.02, 5.61], [1.39, 9.59, 7.21], [9.31, 9.05, 6.48], [8.99, 3.94, 9.9], [9.42, 9.28, 10.03], [0.59, 5.31, 3.82], [8.02, 1.09, 10.09], [9.07, 5.86, 2.28], [5.49, 2.82, 0.1], [2.82, 6.21, 5.49], [2.09, 6.98, 1.48], [1.64, 9.63, 1.37], [2.88, 2.98, 6.5], [3.29, 5.25, 2.85], [10.15, 0.26, 1.24], [0.8, 10.79, 9.51], [5.11, 5.69, 0.8], [0.09, 7.5, 0.24], [4.27, 8.86, 1.23], [8.17, 8.24, 1.36], [7.94, 3.13, 1.29], [3.48, 5.97, 9.74], [0.21, 5.16, 10.07], [9.29, 6.74, 4.65], [5.92, 7.69, 2.68], [4.73, 9.82, 8.99], [3.02, 0.62, 8.28], [1.03, 0.96, 5.35], [0.9, 2.58, 8.06], [7.77, 0.14, 2.22], [3.43, 8.23, 3.85], [3.1, 7.63, 7.65], [7.04, 10.14, 7.88], [9.14, 4.09, 5.0], [5.82, 1.93, 8.27], [6.93, 0.12, 5.37], [4.62, 1.36, 5.64], [3.45, 2.94, 9.55], [6.71, 5.14, 9.2]], "Si": [[6.19, 9.1, 8.87], [1.57, 3.72, 7.21], [8.34, 5.23, 9.16], [10.38, 3.86, 10.73], [8.33, 8.17, 10.71], [6.07, 3.77, 4.31], [5.74, 0.81, 4.48], [9.34, 0.54, 2.59], [4.39, 9.39, 4.46], [10.62, 6.69, 9.86], [0.92, 0.0, 4.05], [1.55, 8.25, 0.61], [3.27, 6.03, 8.15], [8.32, 3.8, 6.38]]}}, "density": {"method": "The volume that VASP's r²SCAN+rVV10 gave after the learned potential's quench.", "known_error": "It was 4% from the measured density (root mean square) in 45 oxide glasses and dense films.", "g_per_cm3": 6.76}, "thermal_conductivity": {"method": "Calculated by the harmonic theory of Allen and Feldman, in r²SCAN+rVV10 without spin, by our plane-wave PAW DFT code. That relaxed the cell's atoms again at its volume, to 0.003 eV/Å, and found its force constants by perturbation theory, at 500 eV and Γ. They were interpolated to 4×4×4 wavevectors, with the long-ranged forces of the Born charges. A mode's diffusivity sums its couplings to the others by the heat flux, and we gave that sum's delta function a Gaussian's standard deviation of 1.3 meV, which is four spacings of the lower half of the modes. The modes have Bose–Einstein statistics, and the structure is frozen at every temperature. Anharmonicity, the long free paths of sound waves, any electrons' heat and a film's interfaces are left out.", "known_error": "It usually reads low, and it failed its check on films. For about 55 bulk oxide glasses at room temperature, it gave a median 0.8 of the measured value, and 0.65 to 1.1 for eight in ten. About a quarter of those were measured as diffusivities, which we multiplied by our own heat capacities. For 19 oxide and nitride films the median was 0.8 too, but that range was 0.5 to 1.6, and it predicted the changes between one laboratory's films no better than assuming none. In–Zn and In–Ga–Zn oxides read 0.45 to 0.75, and no oxide of Hf or Zr could be checked. Other temperatures are nearly unchecked, and the cold values can be much lower still, as Si₃N₄'s was at 100 K.", "at_300_k_w_per_m_k": 0.655, "along_x_y_and_z_at_300_k_w_per_m_k": [0.696, 0.701, 0.568], "by_temperature_w_per_m_k": {"100 K": 0.329, "150 K": 0.446, "200 K": 0.535, "250 K": 0.603, "300 K": 0.655, "400 K": 0.724, "500 K": 0.766, "600 K": 0.792}}, "dielectric_response": {"method": "Perturbation theory in r²SCAN+rVV10 by our DFT code, on a shifted 2×2×2 mesh, with the ions' part from the harmonic modes at Γ. One soft mode can dominate that part in a cell.", "known_error": "These weren't themselves checked against measurements. In 356 oxide cells both constants were a median 2% above those of a method in VASP, whose static constant erred by about 25% against measured oxides. That one was 1.6 to 1.8 times too high for five of nine films with much La or Zr, and only 0.4 to 0.6 of the four highest measured constants, those of Nb₂O₅, SrTa₂O₆, LaLuO₃ and a bismuth borate.", "electronic_dielectric_constant": 3.74, "static_dielectric_constant": 14.0, "mean_born_charges_e": {"Hf": 4.76, "N": -2.53, "O": -2.22, "Si": 3.47}}, "run_times": ["r²SCAN+rVV10 relaxation, perturbation theory with a field and Allen–Feldman sums in our DFT code (104 atoms): 904 s on 16 vCPUs (AMD EPYC)."]}